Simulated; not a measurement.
{"formula": "Na2Li2PtO4", "space_group": "C2/m", "property": "effective masses", "method": {"name": "r²SCAN without spin–orbit coupling or phonons, as the bare bands' conductivity masses, averaged over each edge's carriers at 300 K", "program": "The DFT code and BoltzTraP2 26.3.1", "known_error": "We have no test on the edges of a gap that may lie between d levels, whose masses depend strongly on the functional."}, "notes": ["A carrier's mass is the harmonic mean over directions.", "The distance to the next band is the least at one k-point, among the states within 0.1 eV of the edge.", "Spin–orbit coupling on its heavy atoms can change the masses markedly.", "Coordinates of k are in the reciprocal axes of the conventional cell.", "The remaining notes are on the crystal's structure and ground state.", "In our tests on compounds of Rh, Ir, Pd, Pt or Au with oxygen or a halogen, the gap in r²SCAN was typically 30 to 50% narrower than HSE06's, which may itself be too wide."], "caution": "Some of these results are doubtful; see the notes after them.", "values": {"electron_mass_mₑ": 1.1, "electron_masses_by_direction_mₑ": {"along b": 0.7, "along c": 0.93, "normal to the bc plane": 9.0}, "electron_density_of_states_mass_mₑ": 3.6, "effective_density_of_conduction_states_at_300_K_per_cm3": 1.7e+20, "conduction_bottom_at": "near k = (0.58, 0.31, −0.5)", "distance_to_the_next_conduction_band_eV": 1.03, "hole_mass_mₑ": 2.6, "hole_masses_by_direction_mₑ": {"at 23° from [101]": 1.6, "along b": 3.1, "at 16° from [10−1]": 4.7}, "hole_density_of_states_mass_mₑ": 2.9, "effective_density_of_valence_states_at_300_K_per_cm3": 1.2e+20, "valence_top_at": "zone-boundary point k = (1, 0, 0)", "distance_to_the_next_valence_band_eV": 0.13}, "structure": {"cell": {"a": 11.558, "b": 3.159, "c": 5.927, "beta": 117.53}, "sites": [["Na", "4i", 0.152, 0, 0.534], ["Li", "4i", 0.3237, 0, 0.022], ["Pt", "2a", 0, 0, 0], ["O", "4i", 0.2024, 0, 0.1681], ["O", "4i", 0.4949, 0, 0.7728]], "relaxed_in": "r²SCAN", "starting_structure": "a calculated one from the Alexandria database"}, "ground_state": {"method": "r²SCAN", "program": "dft", "energy_above_hull_meV_per_atom": 64, "magnetic_order": "none"}, "notes_on_the_results": {"notes": ["The gap of these bands, 1.75 eV, is well under HSE06's with spin–orbit coupling, 3.13, so their edges may be other states than the real ones, or have other shapes."]}, "run_times": {"this_property": ["r²SCAN single point with band energies, 2 runs (9 atoms, 96 k-points): 6 s (bands at 1 k-point) and 13 s (bands at 152 k-points) on 4 vCPUs (Intel Xeon).", "r²SCAN single point with band energies, 4 runs (9 atoms, 96 k-points): from 5 s (bands at 287 k-points) to 10 s (bands at 250 k-points) on 16 vCPUs (Intel Xeon), summing to 29 s.", "BoltzTraP2, band interpolation and Boltzmann transport (9 atoms, 3 bands, 649 irreducible k-points): 10 s on 4 vCPUs (AMD EPYC).", "Together these used 9.7 vCPU-minutes."]}}